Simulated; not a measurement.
{"formula": "BiRuSe", "space_group": "P2_1/c", "property": "phonon spectrum", "method": {"name": "harmonic phonons by finite displacements in r²SCAN", "program": "The DFT code for the forces and phonopy 4.13 for the interpolation, with our own scripts for the force constants and sums", "known_error": "In our tests of r²SCAN on insulators without moments, the highest optical frequency at Γ, without any longitudinal shift, was typically 1.3% from the measured one (91 crystals) and the entropy at 298 K 1.2% (62), with nine in ten within about 6 and 4%, but one soft polar mode was 30% too low."}, "notes": ["The force constants are from frozen waves at 8 distinct wavevectors, on a superlattice that is at least 12 Å across.", "The LO–TO splitting is from Born charges and ε∞ found by perturbation theory with r²SCAN.", "The optical frequencies at Γ are without the shift of the longitudinal modes.", "The sums over the modes are given whether or not the crystal survives to each temperature, and leave out anharmonicity and thermal expansion.", "An instability between the calculated wavevectors could be missed, as could a weak one to a uniform strain.", "The Debye temperature is that of a Debye spectrum with the same mean frequency, and can lie far from the usual one, which rests on the sound waves.", "The dispersion's lines are in the reciprocal axes of the conventional cell, and run from Γ up to the wave that doubles the primitive cell. A point with * is interpolated, which is least sure for the lowest branches, and can make a real mode imaginary. At ζ = 0 the longitudinal modes have their shift for that direction.", "Wavevectors q are in the reciprocal axes of the conventional cell.", "The vibrations are calculated without spin–orbit coupling, which can shift them with such heavy atoms.", "The remaining notes are on the crystal's structure and ground state.", "Without spin–orbit coupling, the gap in r²SCAN of a compound of Pb, Bi or Po can be far wider than the real one, as it is in PbTe and Bi₂Te₃."], "structure": {"cell": {"a": 6.55, "b": 6.444, "c": 6.568, "beta": 113.34}, "sites": [["Bi", "4e", 0.145, 0.1375, 0.3749], ["Ru", "4e", 0.2966, 0.5123, 0.3024], ["Se", "4e", 0.3524, 0.6356, 0.6761]], "relaxed_in": "r²SCAN", "starting_structure": "a calculated one, made by putting other elements into a structure from the Materials Project or the Crystallography Open Database and relaxing it with the learned potential PET-OMat"}, "values": {"has_imaginary_modes": false, "highest_frequency_cm-1": 287, "optical_frequencies_at_gamma_cm-1": [72, 77, 93, 96, 101, 103, 112, 115, 117, 138, 144, 149, 152, 160, 161, 165, 177, 182, 189, 198, 198, 200, 208, 209, 212, 215, 222, 225, 228, 252, 262, 270, 272], "highest_longitudinal_frequency_at_gamma_cm-1": 287, "frequencies_at_zone_boundary_cm-1": {"q = (1/2, 0, 0)": [56, 62, 64, 64, 90, 97, 104, 104, 107, 111, 112, 114, 131, 138, 141, 147, 149, 164, 166, 177, 192, 195, 200, 201, 201, 202, 213, 217, 224, 226, 227, 234, 259, 259, 273, 279], "q = (0, 1/2, 0)": [59, 59, 67, 67, 86, 86, 101, 101, 108, 108, 118, 118, 131, 131, 144, 144, 159, 159, 170, 170, 182, 182, 197, 197, 207, 207, 210, 210, 226, 226, 233, 233, 258, 258, 275, 275], "q = (0, 0, 1/2)": [59, 59, 64, 64, 93, 93, 101, 101, 104, 104, 116, 116, 146, 146, 151, 151, 156, 156, 161, 161, 189, 189, 196, 196, 210, 210, 217, 217, 225, 225, 233, 233, 257, 257, 275, 275], "q = (1/2, 0, 1/2)": [72, 72, 73, 73, 90, 90, 99, 99, 105, 105, 116, 116, 138, 138, 154, 154, 155, 155, 163, 163, 190, 190, 196, 196, 203, 203, 214, 214, 222, 222, 228, 228, 258, 258, 280, 280], "q = (0, 1/2, 1/2)": [74, 74, 81, 81, 92, 92, 98, 98, 105, 105, 112, 112, 139, 139, 155, 155, 158, 158, 166, 166, 174, 174, 195, 195, 215, 215, 225, 225, 225, 225, 234, 234, 258, 258, 274, 274], "q = (1/2, 1/2, 0)": [74, 74, 82, 82, 93, 93, 97, 97, 102, 102, 112, 112, 136, 136, 148, 148, 156, 156, 162, 162, 183, 183, 204, 204, 208, 208, 220, 220, 230, 230, 235, 235, 256, 256, 275, 275], "q = (1/2, 1/2, 1/2)": [74, 74, 81, 81, 84, 84, 90, 90, 104, 104, 123, 123, 141, 141, 156, 156, 156, 156, 169, 169, 181, 181, 192, 192, 201, 201, 223, 223, 229, 229, 229, 229, 259, 259, 276, 276]}, "dispersion_cm-1": {"(ζ, 0, 0)": {"ζ = 0": [0, 0, 0, 72, 77, 93, 96, 101, 103, 112, 116, 117, 138, 144, 149, 152, 160, 165, 168, 177, 182, 189, 198, 199, 200, 208, 209, 212, 222, 225, 228, 234, 252, 262, 272, 280], "ζ = 1/4*": [33, 36, 63, 73, 76, 93, 95, 101, 104, 111, 115, 116, 137, 143, 146, 151, 156, 164, 165, 177, 188, 192, 195, 199, 201, 206, 211, 215, 223, 226, 227, 234, 256, 260, 273, 280], "ζ = 1/2": [56, 62, 64, 64, 90, 97, 104, 104, 107, 111, 112, 114, 131, 138, 141, 147, 149, 164, 166, 177, 192, 195, 200, 201, 201, 202, 213, 217, 224, 226, 227, 234, 259, 259, 273, 279]}, "(0, ζ, 0)": {"ζ = 0": [0, 0, 0, 72, 77, 93, 99, 101, 103, 112, 115, 117, 138, 144, 152, 152, 161, 162, 165, 178, 182, 189, 198, 198, 200, 208, 209, 215, 221, 222, 225, 228, 252, 262, 270, 281], "ζ = 1/4*": [30, 39, 60, 76, 80, 83, 93, 102, 105, 112, 114, 118, 137, 137, 147, 152, 161, 166, 169, 170, 176, 191, 194, 198, 206, 207, 208, 211, 223, 226, 228, 231, 254, 262, 271, 279], "ζ = 1/2": [59, 59, 67, 67, 86, 86, 101, 101, 108, 108, 118, 118, 131, 131, 144, 144, 159, 159, 170, 170, 182, 182, 197, 197, 207, 207, 210, 210, 226, 226, 233, 233, 258, 258, 275, 275]}, "(0, 0, ζ)": {"ζ = 0": [0, 0, 0, 72, 77, 93, 96, 101, 103, 112, 115, 117, 144, 146, 149, 152, 160, 162, 165, 177, 182, 189, 198, 199, 200, 208, 209, 212, 222, 225, 228, 243, 252, 262, 272, 275], "ζ = 1/4*": [35, 35, 61, 74, 74, 91, 99, 99, 104, 107, 115, 117, 141, 148, 151, 156, 158, 161, 162, 169, 185, 193, 193, 195, 206, 210, 211, 214, 224, 227, 230, 238, 255, 260, 274, 275], "ζ = 1/2": [59, 59, 64, 64, 93, 93, 101, 101, 104, 104, 116, 116, 146, 146, 151, 151, 156, 156, 161, 161, 189, 189, 196, 196, 210, 210, 217, 217, 225, 225, 233, 233, 257, 257, 275, 275]}}, "density_of_states": {"bin_width_cm-1": 20, "percent_of_modes": [0, 1, 2, 8, 10, 13, 4, 11, 9, 9, 10, 12, 5, 6, 0]}, "mean_frequency_cm-1": 164, "mean_frequency_by_element_cm-1": {"Bi": 107, "Ru": 194, "Se": 191}, "debye_temperature_of_the_mean_frequency_K": 314, "widest_gap_cm-1": 7, "branch_groups": [{"branches": 12, "range_cm-1": [0, 124], "kinetic_energy_percent": {"Bi": 79, "Ru": 11}}, {"branches": 22, "range_cm-1": [130, 263], "kinetic_energy_percent": {"Ru": 45, "Se": 44, "Bi": 11}}, {"branches": 2, "range_cm-1": [270, 287], "kinetic_energy_percent": {"Se": 54, "Ru": 45}}], "zero_point_energy_meV_per_atom": 30.5, "vibrational_free_energy_meV_per_atom": {"50 K": 30, "100 K": 26, "200 K": 7, "298 K": -23, "600 K": -157, "1000 K": -396}, "vibrational_entropy_J_per_K_mol_atoms": {"50 K": 3.2, "100 K": 11.2, "200 K": 24.6, "298 K": 33.7, "600 K": 50.6, "1000 K": 63.2}, "isochoric_heat_capacity_J_per_K_mol_atoms": {"50 K": 7.1, "100 K": 16.0, "200 K": 22.0, "298 K": 23.5, "600 K": 24.6, "1000 K": 24.8}, "isochoric_specific_heat_at_298_K_J_per_g_K": 0.181, "mean_on_site_force_constant_N_per_m": {"Bi": 159, "Ru": 240, "Se": 183}, "rms_displacement_along_one_axis_at_298_K_Å": {"Bi": 0.066, "Ru": 0.058, "Se": 0.066}, "rms_displacement_along_one_axis_at_0_K_Å": {"Bi": 0.029, "Ru": 0.031, "Se": 0.036}, "rms_displacement_by_axis_at_298_K_Å": {"Bi": {"a": 0.067, "b": 0.065, "c": 0.067}, "Ru": {"a": 0.058, "b": 0.058, "c": 0.058}, "Se": {"a": 0.065, "b": 0.064, "c": 0.064}}}, "ground_state": {"method": "r²SCAN", "program": "dft", "energy_above_hull_meV_per_atom": 0, "magnetic_order": "none"}, "notes_on_the_results": {"notes": ["The zone's boundary is listed only where a wave doubles the cell. The softest mode there has 55% of its kinetic energy on Bi, 23% on Se and 22% on Ru, and moves the atoms mostly along c."]}, "run_times": {"this_property": ["r²SCAN single point, 82 runs: from 17 s (12 atoms, 256 k-points) to 3.2 min (24 atoms, 128 k-points) on 16 vCPUs, summing to 2.3 h.", "r²SCAN DFPT permittivity and Born charges with their ground state (12 atoms, 150 k-points, further k-points of its own for the field's response): 2.4 min on 16 vCPUs (AMD EPYC).", "phonopy, phonon spectrum and thermal properties from given force constants (12 atoms): 2 s on 4 vCPUs (AMD EPYC).", "phonopy, phonon density of states from given force constants (12 atoms): 2 s on 4 vCPUs (AMD EPYC).", "phonopy, phonon dispersion from given force constants (12 atoms): 1 s on 4 vCPUs (AMD EPYC).", "Together these used 37 vCPU-hours."]}}